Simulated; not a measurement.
{"formula": "MgTiAu6", "space_group": "C2/m", "property": "Bader charges", "method": {"name": "r²SCAN, with Bader's analysis of the density", "program": "our DFT code", "known_error": "In our tests on over 100 crystals, our DFT code's and VASP's mean charges of an element differed by 0.01 e in the median, and by about 0.3 e at most, in perchlorates, where our DFT code's match a calculation with all the electrons."}, "notes": ["Sites are numbered by element in the order of the structure's list, and are given only where an element's atoms differ by 0.05 e or more.", "A Bader charge is not an oxidation state: in a salt it's usually smaller, and in an alloy it also counts how the atoms share the space.", "Our own script averages the atoms' charges, and gives any maximum of the density on a bond between two like atoms of a non-metal or metalloid to those atoms.", "Electrons between the atoms, as in an electride, count as an atom's unless the density has a maximum there.", "The values leave out spin–orbit coupling."], "caution": "The crystal's structure or ground state is in some doubt; see the notes after the results.", "values": {"mean_charges_e": {"Mg": 1.65, "Ti": 1.6, "Au": -0.54}, "charges_of_unlike_sites_e": {"Au1": -0.58, "Au2": -0.52, "Au3": -0.52}, "mean_basin_volumes_Å3": {"Mg": 5.6, "Ti": 10.1, "Au": 20.2}}, "structure": {"cell": {"a": 9.068, "b": 4.108, "c": 8.23, "beta": 116.85}, "sites": [["Mg", "2a", 0, 0, 0], ["Ti", "2c", 0, 0, 0.5], ["Au", "4i", 0.2494, 0, 0.8712], ["Au", "4i", 0.251, 0, 0.3795], ["Au", "4i", 0.4969, 0, 0.2526]], "relaxed_in": "r²SCAN", "starting_structure": "a calculated one from the Alexandria database"}, "ground_state": {"method": "r²SCAN", "program": "our DFT code", "energy_above_hull_meV_per_atom": 33, "magnetic_order": "antiferromagnetic", "kind_of_order_is_decided_in_this_method": false}, "notes_on_the_results": {"notes": ["The remaining notes are on the crystal's structure and ground state.", "The magnetic order is undecided, since the lowest states are too close to rank with confidence. Only some starts reach its moments, and DFT often gives such a metal moments that the real one lacks, so this one's may not be real.", "Spin–orbit coupling takes the ground state's largest spin moment from 0.45 to 0.25 μB."]}, "run_times": {"this_property": ["Our DFT code, r²SCAN single point with Bader charges (16 atoms, 360 k-points, spin-polarised): 2.4 min on 16 vCPUs (AMD EPYC)."]}}